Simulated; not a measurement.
{"formula": "Cs3Tl2NpCl9", "space_group": "P-3m1", "property": "relaxed structure and formation energy", "method": {"name": "r²SCAN+rVV10", "program": "dft", "known_error": "On compounds of Pa to Cm in our tests, with or without rVV10, it missed over 50 measured formation enthalpies by 0.07 to 0.08 eV per atom and 147 volumes by 2.2% on average."}, "notes": ["A learned potential took the relaxation's first steps, and DFT finished it. No distortion of lower symmetry was looked for, except any that an order of spins or orbitals brings, so the crystal may be unstable against one.", "The values with spin–orbit coupling rest on a further run, with no atom moved and the spins started along c. All the others leave it out. With Pa to Cm we haven't tested the coupling's effect on the formation energy against measurement, and it can differ much between functionals and between programs.", "The hull is built from a list of measured and predicted phases of these elements, in the same method. Most of those were relaxed by a learned potential and then loosely by DFT, which in a few left the potential's cell as it was.", "In our tests the cohesive energies of Th to Cm missed by up to 1 eV per atom.", "Without spin–orbit coupling, which lowers free atoms of Tl, Pb, Bi and Po, the cohesive energy is too high.", "A label such as Cs1 counts that element's sites, in the structure's order.", "The formation energy is relative to bcc Cs, hcp Tl, α-Np and Cl₂ molecules.", "Our list of phases has no other structure of this formula, so none was compared.", "A partly filled 5f shell has several states in r²SCAN, and a calculation can end in one that is up to 0.1 eV per atom above the lowest, with another gap and another ranking of the magnetic orders.", "The moments on neptunium are the spins alone, without the orbital moment, which opposes the spin and is usually as large or larger. The real moments on neptunium, and their order, may be quite different, or they may vanish.", "Neptunium has no stable isotope, so this crystal is radioactive.", "Its gap is called direct or indirect in the zone of the magnetic cell, which is twice as large as the crystal's primitive cell and folds its bands. r²SCAN puts the filled 5f levels of neptunium too high and the empty ones too low, so the real gap may be much wider than r²SCAN's, as it was by 1.5 to 2 eV in our tests of three dioxides.", "r²SCAN+rVV10 can choose the wrong magnetic order, or give one to a crystal that really has none."], "caution": "Some of these results are doubtful; see the notes after them.", "structure": {"cell": {"a": 8.147, "c": 9.894}, "sites": [["Cs", "1a", 0, 0, 0], ["Cs", "2d", "1/3", "2/3", 0.2684], ["Tl", "2d", "1/3", "2/3", 0.8279], ["Np", "1b", 0, 0, 0.5], ["Cl", "3e", 0.5, 0, 0], ["Cl", "6i", 0.1483, 0.8517, 0.6559]], "relaxed_in": "r²SCAN+rVV10", "before_relaxation": {"source": "a calculated one from the Alexandria database", "space_group": "P-3m1", "cell": {"a": 8.355, "c": 10.155}, "sites": [["Cs", "1a", 0, 0, 0], ["Cs", "2d", "1/3", "2/3", 0.2587], ["Tl", "2d", "1/3", "2/3", 0.828], ["Np", "1b", 0, 0, 0.5], ["Cl", "3e", 0.5, 0, 0], ["Cl", "6i", 0.1456, 0.8544, 0.6523]]}}, "values": {"formation_energy_eV_per_atom": -1.993, "energy_above_hull_meV_per_atom": 82, "cohesive_energy_eV_per_atom": 3.58, "band_gap_eV": 0.88, "gap_is_direct": false, "least_direct_gap_eV": 0.96, "density_g_per_cm3": 3.98, "volume_Å3_per_atom": 37.92, "magnetic_order": "antiferromagnetic", "kind_of_order_is_decided_in_this_method": true, "net_moment_μB_per_formula_unit": 0.0, "formation_energy_with_spin_orbit_eV_per_atom": -1.97, "band_gap_with_spin_orbit_eV": 0.91, "dimensions_of_bonding": 3, "is_polar": false, "nearest_neighbours_Å": {"Np–Cl": 2.6, "Tl–Cl": 2.9, "Cs–Cl": 3.55}, "neighbours": {"Cs1": "12 Cl (6 at 4.00 and 6 at 4.07 Å) [CsCl₁₂ cuboctahedron]", "Cs2": "9 Cl (3 at 3.55 and 6 at 4.15 Å) [3 more Cl at 4.64 Å]", "Tl": "6 Cl (3 at 2.90 and 3 at 3.12 Å) [TlCl₆ octahedron]", "Np": "6 Cl at 2.60 Å [NpCl₆ octahedron]", "Cl1": "2 Tl at 2.90 Å (180° apart) and 4 Cs (2 at 3.55 and 2 at 4.07 Å)", "Cl2": "1 Np at 2.60 Å, 1 Tl at 3.12 Å and 3 Cs (1 at 4.00 and 2 at 4.15 Å)"}, "lowest_mixture_of_other_formulas": [{"formula": "Cs2NpCl6", "space_group": "P-3m1", "share_of_atoms": 0.6, "formation_energy_eV_per_atom": -2.399, "structure_is_by_analogy": true}, {"formula": "TlCl", "space_group": "Pm-3m", "share_of_atoms": 0.267, "formation_energy_eV_per_atom": -1.214, "structure_is_from": "the Materials Project"}, {"formula": "CsCl", "space_group": "Pm-3m", "share_of_atoms": 0.133, "formation_energy_eV_per_atom": -2.341, "structure_is_from": "the Materials Project"}], "energy_above_that_mixture_meV_per_atom": 82}, "notes_on_the_results": {"notes": ["Through its 6 Cl, Tl shares corners with 3 Tl (Tl–Cl–Tl 180°) and 3 Np. Through its 6 Cl, Np shares corners with 6 Tl. That count leaves out Cs.", "Spin–orbit coupling changes the gap by at most a third, and on average narrows the direct gaps by under a third of the least one, so the bands are taken not to be inverted by it. Its band edges weren't searched for again with spin–orbit coupling, so its gap with that may be too wide."]}, "run_times": {"relaxation_and_ground_state": ["The learned potential PET-OMat, first guess at the structure, which DFT may not use (15 atoms): 8 s on 4 vCPUs (Intel Xeon).", "r²SCAN+rVV10 single point, 3 runs (15 atoms): from 39 s (36 k-points, light settings) to 2.9 min (18 k-points, spin-polarised) on 4 vCPUs (Intel Xeon), summing to 4.5 min.", "r²SCAN+rVV10 single point, 7 runs (spin-polarised): from 23 s (15 atoms, 48 k-points, light settings) to 3.0 min (60 atoms, 12 k-points, light settings) on 16 vCPUs (Intel Xeon), summing to 8.0 min.", "r²SCAN+rVV10 relaxation, 5 runs (spin-polarised): from 73 s (15 atoms, 100 k-points, 2 steps) to 7.5 min (30 atoms, 72 k-points, 2 steps) on 16 vCPUs (Intel Xeon), summing to 19 min.", "r²SCAN+rVV10 single point with band energies, 3 runs (30 atoms, spin-polarised): from 2.3 min (12 k-points, bands at 12 k-points) to 6.1 min (72 k-points, bands at 51 k-points) on 16 vCPUs (Intel Xeon), summing to 13 min.", "r²SCAN+rVV10+SOC single point with band energies (30 atoms, 12 k-points, bands at 12 k-points): 15 min on 16 vCPUs (Intel Xeon).", "Together these used 15 vCPU-hours."]}}